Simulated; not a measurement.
{"formula": "Al2BiSb", "space_group": "I-42d", "property": "large polarons", "method": {"name": "r²SCAN+rVV10, by Fröhlich's model and Feynman's solution of it, from the band masses, the Born charges and the vibrations at Γ, with the response to a field in r²SCAN", "program": "dft", "known_error": "In our tests on six simple semiconductors and halides, the electrons' coupling lay within 20% of the value that follows from measurements in five (listed by Devreese, arXiv:cond-mat/0004497) and was half of it in CuCl (whose measured phonon we took from memory), and holes, edges of d or f bands and compounds of Pb, Bi or Po weren't tested."}, "notes": ["Spin–orbit coupling is left out. Where an edge is made of the levels of Bi or Sb, other than s levels, it can change that carrier's mass severalfold, and the other values change with the mass.", "Masses are in electron masses, at the polar phonons' energy from each band edge, and α is the Fröhlich coupling. The model leaves out short-range forces, which can trap a carrier whatever its α.", "Here k is in the reciprocal vectors of the cell that is given.", "The remaining notes are on the crystal's structure and ground state.", "The ground state's two gaps alone don't show whether spin–orbit coupling has inverted the bands.", "Without spin–orbit coupling, the gap in r²SCAN+rVV10 of a compound of Pb, Bi or Po can be far wider than the real one, as it is in PbTe and Bi₂Te₃.", "With spin–orbit coupling a gap in r²SCAN+rVV10 is usually too narrow, unless the bands are inverted, so it needn't be nearer the real one than the gap without."], "caution": "Some of these results are doubtful; see the notes after them.", "structure": {"cell": {"a": 6.247, "c": 12.489}, "sites": [["Al", "8d", 0.2591, 0.25, 0.125], ["Bi", "4a", 0, 0, 0], ["Sb", "4b", 0, 0, 0.5]], "relaxed_in": "r²SCAN+rVV10", "starting_structure": "a calculated one from the Alexandria database"}, "values": {"electron_frohlich_coupling": 0.042, "electron_polaron_binding_meV": 1.5, "electron_polaron_mass_m_e": 0.064, "hole_frohlich_coupling": 0.107, "hole_polaron_binding_meV": 3.9, "hole_polaron_mass_m_e": 0.37, "mean_longitudinal_polar_phonon_meV": 36}, "ground_state": {"method": "r²SCAN+rVV10", "program": "dft", "energy_above_hull_meV_per_atom": 14, "magnetic_order": "none"}, "notes_on_the_results": {"notes": ["ε∞ is 12.01 and ε₀ is 13.4, and 1/ε∞ − 1/ε₀, as a mean over directions, is 0.00855. The longitudinal polar modes that screen most lie at about 38 meV.", "Electrons, at Γ: the conductivity mass is 0.064, and α uses ⟨√m⟩² = 0.062. Summed over the polar modes, α is 0.04, and with a mean phonon of 36 meV the length √(ħ/2mω) is 41.1 Å. The polaron is bound by 1.5 meV, and its mass is 0.064. Another valley at the zone-boundary point k = (0.5, 0.5, 0), 0.13 eV further from the gap, is left out.", "Holes, at Γ: the conductivity mass is 0.37, and α uses ⟨√m⟩² = 0.41, over 3 bands. Summed over the polar modes, α is 0.11, and with a mean phonon of 36 meV the length √(ħ/2mω) is 16.0 Å. The polaron is bound by 3.9 meV, and its mass is 0.37. By direction and band, the masses run from about 0.052 to 2.1 or more, so one mass stands for them only roughly.", "Each band within 0.12 eV of an edge is calculated out to 0.4 Å⁻¹ from it, and interpolated smoothly between the calculated directions. The conductivity mass is from the carriers' mean squared speed in those bands, by Boltzmann's weights. Their kT is set to two fifths of the phonons' energy, so that a parabolic band's current would be carried at that energy.", "For the coupling and the range of masses, a band is taken as a parabola in each direction, which understates α and the polaron's mass where it flattens further out. Where it doesn't reach the phonons' energy, the parabola is fitted where it comes nearest to that, and is rough. In the coupling, a split-off band counts by its Boltzmann factor at 300 K, or is left out if it's over 0.04 eV away and flat in some direction. A polaron's mass is the conductivity mass times the factor that Feynman's whole solution gives for the ellipsoid that best fits its band.", "With so narrow a calculated gap, ε∞ and a light band's mass can be far off, and the polarons' values with them.", "Spin–orbit coupling may invert the bands, and these values, which leave it out, could then be far off."]}, "run_times": {"this_property": ["r²SCAN+rVV10 finite-difference Γ-point phonons with their ground state (8 atoms, 5×5×5 k-mesh): 52 s on 16 vCPUs (AMD EPYC).", "r²SCAN DFPT permittivity and Born charges with their ground state (8 atoms, 5×5×5 k-mesh, 9×9×9 k-mesh for the density and further k-points of its own for the field's response): 66 s on 16 vCPUs (AMD EPYC).", "r²SCAN+rVV10 single point with band energies, 4 runs (8 atoms, 36 k-points): from 9 s (bands at 14 k-points) to 16 s (bands at 49 k-points) on 4 vCPUs (AMD EPYC), summing to 48 s.", "Together these used 35 vCPU-minutes."]}}